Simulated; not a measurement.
{"formula": "CaCuZn2", "space_group": "Cmcm", "property": "Bader charges", "method": {"name": "r²SCAN, with Bader's analysis of the density", "program": "our DFT code", "known_error": "In our tests on over 100 crystals, our DFT code's and VASP's mean charges of an element differed by 0.01 e in the median, and by about 0.3 e at most, in perchlorates, where our DFT code's match a calculation with all the electrons."}, "notes": ["A Bader charge is not an oxidation state: in a salt it's usually smaller, and in an alloy it also counts how the atoms share the space.", "Our own script averages the atoms' charges, and gives any maximum of the density on a bond between two like atoms of a non-metal or metalloid to those atoms.", "Electrons between the atoms, as in an electride, count as an atom's unless the density has a maximum there."], "values": {"mean_charges_e": {"Ca": 1.36, "Cu": -0.65, "Zn": -0.36}, "mean_basin_volumes_Å3": {"Ca": 14.5, "Cu": 17.8, "Zn": 20.7}}, "structure": {"cell": {"a": 4, "b": 10.201, "c": 7.222}, "sites": [["Ca", "4c", 0, 0.0515, 0.25], ["Cu", "4c", 0, 0.7723, 0.25], ["Zn", "8f", 0, 0.3337, 0.061]], "relaxed_in": "r²SCAN", "starting_structure": "a calculated one from the Alexandria database"}, "ground_state": {"method": "r²SCAN", "program": "our DFT code", "energy_above_hull_meV_per_atom": 22, "magnetic_order": "none"}, "run_times": {"this_property": ["Our DFT code, r²SCAN single point with Bader charges (8 atoms, 600 k-points): 34 s on 4 vCPUs (AMD EPYC)."]}}